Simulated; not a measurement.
{"series": "Capture at the levels of Y_Si in silicon", "what_changes": "the charge", "about": "These values are gathered from the members' own records, and the series may have further members that aren't given here. A pair of members is compared in the methods that have both. The methods disagree on it if two put it in opposite orders, each by more than any stated margin, and it's otherwise too close to tell if one is within that margin. Signs are counted likewise. A percentage is null where the mean size is within the margin. Agreement between methods doesn't show that they're right.", "quantities": [{"quantity": "the level above the valence band, in eV", "methods_and_checks": ["DFT, in supercells of 120 to 224 sites, with the screened hybrid HSE06, r²SCAN with 1/ε∞ of exact exchange (DD-r²SCAN), the middle-range hybrid HISS and plain r²SCAN. Each has its own band edges and its own curves, along the line between the two charges' minima. A small v is a vacancy. HSE06's levels passed their lab check, missing 55 measured ones, mostly in Si, Ge and GaN, by 0.13 eV on average (10% of the gap), while HISS's and r²SCAN's failed it. HSE06's differences within a host missed by 0.14 eV, nearly their own mean size, its only three in oxides were about 0.4 eV too shallow, and no gate oxide or silicon nitride was checked."], "members": [{"member": "(+1/0)", "note": "Its own record has further notes.", "HSE06": 0.25, "DD-r²SCAN": 0.25, "r²SCAN": 0.14}, {"member": "(0/-1)", "note": "Its own record has further notes.", "HSE06": 0.49, "DD-r²SCAN": 0.54, "r²SCAN": 0.34}], "agreement": {"margin": 0.03, "all methods": {"on_each_member's_sign": {"agree": 2, "disagree": 0}, "on_each_pair's_order": {"disagree": 0}}, "DD-r²SCAN against HSE06": {"on_each_member's_sign": {"agree": 2, "disagree": 0}, "on_each_pair's_order": {"disagree": 0}, "mean_difference": 0.025, "mean_absolute_difference_as_percent_of_the_mean_size": 6.8, "mean_absolute_difference_in_changes_between_members_as_percent_of_their_mean_size": 20.8}, "r²SCAN against HSE06": {"on_each_member's_sign": {"agree": 2, "disagree": 0}, "on_each_pair's_order": {"disagree": 0}, "mean_difference": -0.13, "mean_absolute_difference_as_percent_of_the_mean_size": 35.1, "mean_absolute_difference_in_changes_between_members_as_percent_of_their_mean_size": 16.7}}}, {"quantity": "the mean of the two charges' relaxation energies, in eV", "methods_and_checks": ["DFT, in supercells of 120 to 224 sites, with the screened hybrid HSE06, r²SCAN with 1/ε∞ of exact exchange (DD-r²SCAN), the middle-range hybrid HISS and plain r²SCAN. Each has its own band edges and its own curves, along the line between the two charges' minima. A small v is a vacancy. These missed their lab check: 20 in HSE06, mostly in GaN, were too large by 0.17 eV on average (53% of their mean), as an offset and not a factor, though changes within a host were good to 28%."], "members": [{"member": "(+1/0)", "note": "Its own record has further notes.", "HSE06": 0.22, "DD-r²SCAN": 0.2, "r²SCAN": 0.16}, {"member": "(0/-1)", "note": "Its own record has further notes.", "HSE06": 0.14, "DD-r²SCAN": 0.14, "r²SCAN": 0.15}], "agreement": {"margin": 0.03, "all methods": {"on_each_member's_sign": {"agree": 2, "disagree": 0}, "on_each_pair's_order": {"agree": 0, "disagree": 0}}, "DD-r²SCAN against HSE06": {"on_each_member's_sign": {"agree": 2, "disagree": 0}, "on_each_pair's_order": {"disagree": 0}, "mean_difference": -0.01, "mean_absolute_difference_as_percent_of_the_mean_size": 5.6, "mean_absolute_difference_in_changes_between_members_as_percent_of_their_mean_size": 25.0}, "r²SCAN against HSE06": {"on_each_member's_sign": {"agree": 2, "disagree": 0}, "on_each_pair's_order": {"agree": 0, "disagree": 0}, "mean_difference": -0.025, "mean_absolute_difference_as_percent_of_the_mean_size": 19.4, "mean_absolute_difference_in_changes_between_members_as_percent_of_their_mean_size": 87.5}}}, {"quantity": "the classical barrier to capturing a hole, in eV, where the level is in the gap and the curves give one under 2.5", "methods_and_checks": ["DFT, in supercells of 120 to 224 sites, with the screened hybrid HSE06, r²SCAN with 1/ε∞ of exact exchange (DD-r²SCAN), the middle-range hybrid HISS and plain r²SCAN. Each has its own band edges and its own curves, along the line between the two charges' minima. A small v is a vacancy. These missed their lab check: half of 16 in HSE06 were 0.12 to 2.3 eV where the measured activation energy is under 0.09, so a high one doesn't show that the real capture is slow."], "members": [{"member": "(+1/0)", "note": "Its own record has further notes.", "HSE06": 0.0, "DD-r²SCAN": 0.0, "r²SCAN": 0.01}, {"member": "(0/-1)", "note": "Its own record has further notes. HSE06's is 0.7 to 1.8, by where the extension begins. r²SCAN's rests on an extended curve."}]}]}